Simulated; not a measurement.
{"formula": "RuS2", "space_group": "Pa-3", "property": "relaxed structure and ground state", "method": {"name": "vdW-DF2", "program": "VASP 6.6.1", "in_general": "The crystal is relaxed with density functional theory in VASP, a plane-wave PAW code, using vdW-DF2, a nonlocal van der Waals functional, with spin. DFT starts from a learned potential's guess (PET-MAD or PET-OMat) where that lies near the starting structure, and from the starting structure too where the guess goes far. A few collinear magnetic orders are tried wherever a moment survives, and the relaxation keeps the starting symmetry unless such an order lowers it. All this is at 0 K, for perfectly ordered crystals, without zero-point energy, spin–orbit coupling or a Hubbard U. VASP gives the energies, forces and stresses, and our own optimiser moves the atoms and the cell, with the stress corrected for the finite cutoff."}, "values": {"volume_Å3_per_atom": 16.65, "density_g_per_cm3": 5.49, "formation_energy_eV_per_atom": -0.526, "band_gap_eV": 0.66, "least_direct_gap_eV": 0.87, "magnetic_order": "none"}, "structure": {"cell": {"a": 5.846}, "sites": [["Ru", "4a", 0, 0, 0], ["S", "8c", 0.3865, 0.3865, 0.3865]], "relaxed_in": "vdW-DF2", "starting_structure": "a measured one from the Crystallography Open Database", "before_relaxation": {"space_group": "Pa-3", "cell": {"a": 5.611}, "sites": [["Ru", "4a", 0, 0, 0], ["S", "8c", 0.3883, 0.3883, 0.3883]]}}, "measured": ["Measured at an unlisted temperature: a = 5.611 Å (Lutz et al., Acta Crystallographica C, 1990; COD 9016356). The relaxed volume is 13.1% larger. In the measured cell, the relaxed fractional coordinates put every atom within 0.02 Å of its measured place."], "notes_on_the_results": {"notes": ["Relaxed RuS₂: space group Pa-3, 12 atoms in the primitive cell, 16.65 Å³ per atom, 5.49 g/cm³", "Neighbours: Ru has 6 S at 2.45 Å [RuS₆ octahedron, angles 86 to 94°]. S has 1 S at 2.30 Å and 3 Ru at 2.45 Å.", "Formation energy: −0.526 eV per atom, from hcp Ru (space group P6_3/mmc) and orthorhombic S₈ (space group Fddd).", "Magnetism: no moments survive from a start with parallel spins.", "Band gap (vdW-DF2): 0.66 eV, indirect, from a point near k = (0.44, 0, 0) to Γ. The least direct gap is 0.87 eV, at Γ. Here k is in the reciprocal axes of the conventional cell."]}, "run_times": {"this_calculation": ["VASP, vdW-DF2 single point, 3 runs (12 atoms): from 29 s (5×5×5 k-mesh) to 52 s (32 k-points, spin-polarised, light settings) on 16 vCPUs (AMD EPYC), summing to 1.9 min.", "The learned potential PET-OMat, finite-difference Hessian to precondition DFT's relaxation (12 atoms): 11 s on 4 vCPUs (AMD EPYC).", "VASP, vdW-DF2 relaxation (12 atoms, 54 k-points, 4 steps): 98 s on 16 vCPUs (AMD EPYC).", "VASP, vdW-DF2 single point with band energies (12 atoms, 108 k-points, bands at 81 k-points): 73 s on 16 vCPUs (AMD EPYC).", "Together these used 78 vCPU-minutes."]}}